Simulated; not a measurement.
{"formula": "Li3MnAl2O6", "space_group": "P-1", "property": "relaxed structure and formation energy", "method": {"name": "r²SCAN+U (U = 1.7 eV on Mn)", "program": "dft", "known_error": "On oxides and halides with a U in our tests, it missed measured formation enthalpies by 0.03 eV per atom and volumes by 1% on average. Its competing phases and elements may have used any of our builds. Put on one zero, their energies agreed within 0.13 meV per atom in nine of ten, but about one magnetic run in fifty ended in another state."}, "notes": ["A learned potential took the relaxation's first steps, and DFT finished it. No distortion of lower symmetry was looked for, except any that an order of spins or orbitals brings, so the crystal may be unstable against one.", "The hull is built from a list of measured and predicted phases of these elements, in the same method. Most of those were relaxed by a learned potential and then loosely by DFT, which in a few left the potential's cell as it was.", "The energies of the metals with a U, and of O₂, F₂ and Cl₂, each have a shift that is fitted to measured formation enthalpies.", "A label such as Li1 counts that element's sites, in the structure's order.", "The formation energy is relative to bcc Li, Mn's fitted energy, fcc Al and O₂'s fitted energy.", "In our tests on oxides, the gap in r²SCAN with a U missed measured ones by 0.5 eV on average, and was about as often too wide as too narrow.", "r²SCAN+U can choose the wrong magnetic order, or give one to a crystal that really has none."], "caution": "Some of these results are doubtful; see the notes after them.", "values": {"formation_energy_eV_per_atom": -2.699, "energy_above_hull_meV_per_atom": 55, "band_gap_eV": 2.16, "gap_is_direct": false, "least_direct_gap_eV": 2.21, "density_g_per_cm3": 3.24, "volume_Å3_per_atom": 9.64, "magnetic_order": "ferromagnetic", "kind_of_order_is_decided_in_this_method": false, "net_moment_μB_per_formula_unit": 4.0, "dimensions_of_bonding": 3, "is_polar": false, "nearest_neighbours_Å": {"Al–O": 1.77, "Mn–O": 1.87, "Li–O": 1.97}, "neighbours": {"Li1, Li2 and Li3": "5 O at 1.97 to 2.13 Å [LiO₅ trigonal bipyramid]", "Mn": "5 O at 1.87 to 2.03 Å [MnO₅ trigonal bipyramid]", "Al1 and Al2": "5 O at 1.77 to 1.95 Å [AlO₅ trigonal bipyramid]", "O1": "2 Al at 1.79 and 1.85 Å and 3 Li (1 at 1.97, 1 at 1.99 and 1 at 2.00 Å)", "O2, O5 and O6": "2 Al at 1.81 to 1.95 Å, 1 Mn at 1.96 to 2.03 Å and 2 Li at 2.01 to 2.13 Å", "O3 and O4": "1 Al at 1.77 to 1.81 Å, 1 Mn at 1.87 to 1.93 Å and 3 Li at 1.97 to 2.08 Å"}, "shortest_distances_of_other_pairs_Å": {"Li–Li": 2.63, "Al–Al": 2.72, "Li–Al": 2.72, "Li–Mn": 2.75, "Mn–Al": 2.82}, "lowest_mixture_of_other_formulas": [{"formula": "LiAlO2", "space_group": "R-3m", "share_of_atoms": 0.667, "formation_energy_eV_per_atom": -3.042, "structure_is_from": "the Materials Project"}, {"formula": "LiMnO2", "space_group": "P2_1/c", "share_of_atoms": 0.333, "formation_energy_eV_per_atom": -2.177, "structure_is_by_analogy": true}], "energy_above_that_mixture_meV_per_atom": 55}, "structure": {"cell": {"a": 5.219, "b": 5.837, "c": 7.722, "alpha": 89.78, "beta": 79.71, "gamma": 89.33}, "sites": [["Li", "2i", 0.0038, 0.1591, 0.2564], ["Li", "2i", 0.1626, 0.6658, 0.4182], ["Li", "2i", 0.3292, 0.8464, 0.0984], ["Mn", "2i", 0.4965, 0.3299, 0.2406], ["Al", "2i", 0.1598, 0.3237, 0.9181], ["Al", "2i", 0.3289, 0.1669, 0.5858], ["O", "2i", 0.0258, 0.1774, 0.7526], ["O", "2i", 0.1713, 0.638, 0.9221], ["O", "2i", 0.1995, 0.3209, 0.4167], ["O", "2i", 0.3197, 0.1819, 0.073], ["O", "2i", 0.3462, 0.8543, 0.5798], ["O", "2i", 0.4755, 0.3291, 0.7417]], "relaxed_in": "r²SCAN+U (U = 1.7 eV on Mn)", "before_relaxation": {"source": "a calculated one from the Materials Project", "space_group": "P-1", "cell": {"a": 5.302, "b": 5.926, "c": 7.83, "alpha": 89.97, "beta": 79.53, "gamma": 89.4}, "sites": [["Li", "2i", 0.0033, 0.1598, 0.2567], ["Li", "2i", 0.1607, 0.666, 0.4171], ["Li", "2i", 0.3269, 0.8459, 0.0975], ["Mn", "2i", 0.4975, 0.3293, 0.2421], ["Al", "2i", 0.1628, 0.3245, 0.9185], ["Al", "2i", 0.3308, 0.1669, 0.5871], ["O", "2i", 0.0296, 0.1779, 0.7545], ["O", "2i", 0.1705, 0.6366, 0.9215], ["O", "2i", 0.2005, 0.3192, 0.4196], ["O", "2i", 0.3193, 0.1837, 0.0732], ["O", "2i", 0.3466, 0.8555, 0.5797], ["O", "2i", 0.4778, 0.3284, 0.7421]]}}, "notes_on_the_results": {"notes": ["Another state ties with parallel spins, which are shown by convention.", "The lowest orders that were compared lie within 1 meV per magnetic atom of each other, so in this method the crystal would order only below about 10 K, if at all, unless other pairs of spins couple more strongly.", "Through its 5 O, Li1 shares edges with 2 Li, 2 Mn and 2 Al, and corners with 4 Li (Li–O–Li 111 to 170°) and 4 Al. Through their 5 O, Li2 and Li3 each share edges with 3 Li, 1 Mn and 2 Al, and corners with 2 Li (Li–O–Li 111 to 170°), 2 Mn and 4 Al. Through its 5 O, Mn shares edges with 4 Li and 2 Al, and corners with 4 Li and 4 Al. Through its 5 O, each Al shares edges with 3 Li, 1 Mn and 2 Al, and corners with 6 Li and 2 Mn.", "The LiMnO₂ in the mixture lies 10 meV per atom below a measured form, which is in space group Pmmn (COD 4001898).", "No other structure of this formula was found to lie lower.", "The magnetic order is undecided, since the lowest states are too close to rank with confidence.", "The gap depends on the order: in r²SCAN+U and on the same k-points, another state, with opposed spins and no net moment, has a gap that is 0.15 eV wider.", "Occupations of the d shells' natural orbitals, out of 1 for each spin, with U = 1.7 eV on Mn: Mn, majority 1.00 × 2, 0.99 × 2, 0.45 and minority 0.25, 0.11 × 2, 0.09, 0.07.", "The electrons with a U may settle in several states, and this is the lowest that a search found in this cell.", "The band gap is indirect, from the zone-boundary point k = (0, 0, 0.5) to a point near k = (0.26, −0.44, 0.43). Both edges of the gap belong to the majority spin. The least direct gap within one spin lies at a point near k = (0.15, −0.47, 0.23). Here k is in the reciprocal axes of the conventional cell."]}, "run_times": {"relaxation_and_ground_state": ["The learned potential PET-OMat, first guess at the structure, which DFT may not use (24 atoms): 12 s on 4 vCPUs (AMD EPYC).", "r²SCAN+U single point, 23 runs (spin-polarised): from 4 s (24 atoms, 32 k-points, light settings) to 53 s (48 atoms, 96 k-points) on 16 vCPUs, summing to 4.9 min.", "r²SCAN+U single point, 4 runs (24 atoms, 24 k-points, spin-polarised, light settings): 21 to 32 s each on 4 vCPUs (Intel Xeon), summing to 1.8 min.", "r²SCAN+U search for the lowest filling of the orbitals, 2 runs (24 atoms, 12 k-points, spin-polarised, light settings): 21 to 59 s each on 4 vCPUs (Intel Xeon).", "r²SCAN+U relaxation (24 atoms, 40 k-points, spin-polarised, 6 steps): 23 s on 16 vCPUs (Intel Xeon).", "r²SCAN+U single point with band energies, 3 runs (24 atoms, 192 k-points, spin-polarised): from 35 s (bands at 81 k-points) to 49 s (bands at 157 k-points) on 16 vCPUs (Intel Xeon), summing to 2.0 min.", "Together these used 2.2 vCPU-hours."]}}